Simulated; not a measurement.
{"material": "amorphous LaAlO₃", "defect": "Pb in place of Al", "method": "These results are calculated by density functional theory, in the hybrid HSE06 unless a key names another functional. The film is modelled by 6 periodic cells, with no surface, which were chosen from 8 for a low energy and a wide gap. First the learned potential PET-MAD-S 1.6 quenched them from the melt at about 60 K/ps, with springs to keep hot anions from pairing. r²SCAN then aged each by keeping whichever of over 100 local disturbances lowered it, and r²SCAN+rVV10 relaxed it to zero stress. Plain r²SCAN then relaxed its atoms once more. Each site is a random Al atom of a cell. The film only relaxes about the defect, and isn't melted or annealed with it, so an impurity that was there during growth may be bonded otherwise. Our plane-wave PAW DFT code relaxed each charge at fixed volume and spin, first in r²SCAN (500 eV) from distorted starts and from the neighbouring charges' structures, and then in HSE06 (450 eV) from the best of those, at the k-point (¼, ¼, ¼), with Γ too for the band edges. Spin–orbit coupling and zero-point motion are left out. Charged cells have Kumagai and Oba's correction, and vertical levels that of Gake et al., both in our own code, with the film's dielectric constants from perturbation theory in r²SCAN, at Γ in one to three of its cells.", "known_error": "In our tests, mostly on vacancies, H and main-group guests in oxides and nitrides, a site's thermodynamic level in HSE06 moved by 0.05 eV in VASP at the same structures (root mean square), by 0.2 in a cell four times as large, and by 0.2 with 60% more starts, which moved a mean of six sites by 0.1. Most hardly moved, and a few by 1 eV or more. Those starts moved HSE06's vertical levels by 0.4 eV, and formation energies in both HSE06 and r²SCAN by 0.2, apart from two sites in Si₃N₄. Where we compared them, HSE06's gaps of such cells lay from about 1.5 eV under measured ones (SiO₂ and AlN) to about 1 over (Nb₂O₅), so whether a level near an edge is in a real film's gap isn't settled.", "check_against_measurements": "In HSE06, eleven vertical levels in amorphous oxides were 0.9 eV from measured absorption, photoemission and detrapping energies (root mean square), which misses our bar of 0.6, though an absorption also has the attraction that these leave out. The error in a change was 1.2 eV, against 2.1 for predicting none. HSE06's thermodynamic levels in two silicate glasses failed against redox potentials in melts: under 80% of pairs were in order, and changes were worse than predicting none. A melt compensates each charge and these cells don't, and the errors follow the defect's charge, by about 1 eV for each unit.", "definitions": "A level is the Fermi level at which two relaxed charges are equal in energy, whatever barrier lies between them. A vertical level keeps the atoms of its first charge, and has no attraction between electron and hole. Each method's edges are its own highest filled and lowest empty levels of the same cell with nothing added. They can be tail states, and they and the film's own traps can lie on the miscoordinated atoms that a fast quench leaves. U is the level at which a charge gains an electron less that at which it loses one. It is given only at sites where every carrier is on or beside the defect, and the spin on the Pb changes in both steps with no bond between anions made or broken, so its mean needn't be the difference of the mean levels. A carrier counts as spread if under about half of it lies in a sphere of 15 atoms' volume. So small a cell can't hold a shallow, hydrogen-like state. A state with no unpaired electron is spin-restricted. Each method has its own state of each charge, which is the lowest that it found, except that one with a spread carrier has to be 0.7 eV lower to count, and one with a carrier trapped elsewhere 0.5 eV. Charges that weren't tried can be lower, as the film itself can trap further carriers. A bond is any contact within 0.45 Å of the covalent radii's sum that no third atom bridges at over 80°. Formation energies have the Fermi level at the method's own valence edge, and exchange atoms with fcc Pb and fcc Al. They leave out what the glass itself gained, where undoing the defect shows a gain. If the Pb held all the change, its formal valence would be the charge plus 3. An atom's spin or share is that in its Voronoi cell.", "charges_tried": ["+1", "0", "−1"], "site": "1 of 6", "place_angstrom": [0.61, 4.41, 1.35], "bonds_of_the_Al_that_was_there_in_r2scan": "O at 1.78, O at 1.79, O at 1.81, O at 1.87, O at 2.01 Å", "the_host_cells_atoms_by_number_of_bonds_in_r2scan": {"Al": {"4": 18, "5": 3}, "La": {"6": 6, "7": 9, "8": 5, "9": 1}, "O": {"3": 19, "4": 42, "5": 2}}, "structure_before_relaxing_made_from_the_r2scan_host": {"lattice_angstrom": [[11.308, -0.097, 0.206], [-0.097, 11.416, 0.007], [0.204, 0.007, 11.607]], "positions_angstrom": {"Al1": [1.47, 2.74, 6.25], "Al2": [2.61, 8.55, 4.9], "Al3": [5.11, 5.37, 9.05], "Al4": [10.72, 0.56, 5.37], "Al5": [3.9, 3.0, 1.41], "Al6": [9.84, 9.94, 7.42], "Al7": [2.59, 4.5, 3.79], "Al8": [10.85, 7.65, 5.43], "Al9": [9.4, 4.23, 0.49], "Al10": [3.88, 0.74, 11.05], "Al11": [4.68, 2.21, 4.29], "Al12": [1.26, 10.45, 0.66], "Al13": [3.54, 9.13, 10.35], "Al14": [1.08, 6.88, 10.67], "Al15": [7.06, 7.38, 7.76], "Al16": [10.46, 9.15, 10.4], "Al17": [0.74, 9.8, 3.15], "Al18": [4.67, 7.02, 3.39], "Al19": [3.34, 0.16, 5.91], "Al20": [7.64, 9.97, 2.11], "La21": [6.93, 4.98, 2.39], "La22": [7.05, 3.17, 10.75], "La23": [7.0, 4.27, 6.32], "La24": [4.63, 10.68, 2.52], "La25": [1.61, 1.46, 2.86], "La26": [2.09, 5.69, 7.29], "La27": [3.55, 5.96, 0.56], "La28": [10.14, 7.19, 1.77], "La29": [7.06, 10.79, 10.01], "La30": [7.03, 7.64, 11.42], "La31": [4.37, 8.85, 7.37], "La32": [9.77, 5.81, 8.59], "La33": [1.37, 3.31, 9.9], "La34": [1.24, 11.2, 8.58], "La35": [10.24, 0.76, 11.65], "La36": [6.98, 11.3, 6.13], "La37": [7.73, 7.98, 4.71], "La38": [4.73, 2.14, 8.08], "La39": [10.33, 4.53, 4.85], "La40": [9.42, 1.89, 8.11], "La41": [8.16, 1.67, 3.16], "O42": [8.83, -0.09, 1.9], "O43": [5.46, 1.11, 10.31], "O44": [1.05, 4.07, 3.05], "O45": [3.28, 5.95, 3.18], "O46": [8.37, 1.33, 10.23], "O47": [6.22, 4.05, 8.69], "O48": [2.42, 3.74, 0.78], "O49": [3.03, 7.37, 6.08], "O50": [0.83, 0.72, 0.96], "O51": [9.27, 3.98, 6.99], "O52": [4.03, 8.61, 3.82], "O53": [9.3, 4.18, 10.26], "O54": [8.14, 8.28, 2.21], "O55": [8.94, 9.78, 10.97], "O56": [5.25, 9.03, 9.96], "O57": [11.01, 3.25, 0.4], "O58": [10.76, 9.21, 8.68], "O59": [0.01, 11.2, 3.86], "O60": [0.2, 9.25, 1.59], "O61": [5.29, 3.91, 0.98], "O62": [2.28, 4.11, 5.46], "O63": [8.03, 6.43, 6.65], "O64": [5.95, 1.5, 3.35], "O65": [5.06, 2.96, 5.77], "O66": [0.86, 5.82, 9.3], "O67": [6.89, 10.2, 3.76], "O68": [5.47, 5.98, 10.64], "O69": [3.55, 4.52, 8.88], "O70": [0.3, 2.2, 5.05], "O71": [9.04, 0.99, 5.26], "O72": [10.21, 4.85, 2.09], "O73": [9.87, 6.86, 4.19], "O74": [2.8, 9.53, 8.83], "O75": [7.05, 1.78, 7.45], "O76": [2.47, 1.4, 6.81], "O77": [3.68, 3.2, 3.19], "O78": [5.31, 6.98, 1.72], "O79": [2.21, 10.49, 2.44], "O80": [11.23, 1.38, 9.61], "O81": [0.78, 3.56, 7.61], "O82": [0.45, 10.33, 10.75], "O83": [5.43, 6.63, 7.86], "O84": [3.59, 0.8, 4.32], "O85": [8.13, 3.95, 4.2], "O86": [8.21, 5.77, 0.66], "O87": [6.28, 10.05, 0.96], "O88": [6.06, 6.34, 4.24], "O89": [0.99, 5.96, 0.57], "O90": [4.71, 11.34, 6.86], "O91": [3.79, 1.29, 1.13], "O92": [8.23, 3.04, 1.16], "O93": [2.86, 1.42, 9.79], "O94": [11.26, 6.31, 6.47], "O95": [3.17, 10.48, 11.45], "O96": [10.81, 7.54, 10.97], "O97": [0.94, 8.45, 4.29], "O98": [9.76, 8.92, 5.99], "O99": [7.98, 7.35, 9.24], "O100": [2.65, 7.69, 10.85], "O101": [6.69, 8.86, 6.8], "O102": [10.95, -0.05, 6.99], "O103": [2.56, 10.01, 5.87], "O104": [8.41, 10.8, 7.94], "Pb105": [0.61, 4.41, 1.35]}}, "gap_in_hse06_ev": 5.22, "gap_in_r2scan_ev": 4.06, "levels": [{"charges": "+1/0", "above_valence_edge_in_hse06_ev": 2.64, "below_conduction_edge_in_hse06_ev": 2.58, "above_valence_edge_in_r2scan_ev": 1.76}, {"charges": "0/−1", "above_valence_edge_in_hse06_ev": 1.81, "below_conduction_edge_in_hse06_ev": 3.4, "above_valence_edge_in_r2scan_ev": 1.27}, {"charges": "+1/−1", "above_valence_edge_in_hse06_ev": 2.23, "below_conduction_edge_in_hse06_ev": 2.99, "above_valence_edge_in_r2scan_ev": 1.51}], "vertical_levels": [{"from_charge": "+1", "to_charge": "0", "above_valence_edge_in_hse06_ev": 4.15, "below_conduction_edge_in_hse06_ev": 1.07}, {"from_charge": "0", "to_charge": "+1", "above_valence_edge_in_hse06_ev": 1.11, "below_conduction_edge_in_hse06_ev": 4.11}, {"from_charge": "0", "to_charge": "−1", "above_valence_edge_in_hse06_ev": 3.61, "below_conduction_edge_in_hse06_ev": 1.61}, {"from_charge": "−1", "to_charge": "0", "above_valence_edge_in_hse06_ev": 0.37, "below_conduction_edge_in_hse06_ev": 4.85}], "u_by_charge_in_hse06_ev": {"0": -0.83}, "states_in_hse06": [{"charge": "+1", "unpaired_electrons": 0, "lowest_of_the_charges_tried_at_fermi_levels": "below 2.23 eV", "formation_energy_in_r2scan_ev": 5.39, "correction_included_in_hse06_ev": 0.24, "bonds_of_the_added_Pb": "O at 2.09, O at 2.10, O at 2.10, O at 2.11, O at 2.11 Å", "other_minima": [{"uncorrected_energy_over_this_in_hse06_ev": 0.1, "unpaired_electrons": 0}], "unpaired_electrons_tried_in_either_method": [0], "starts": {"HSE06": 2, "r²SCAN": 9}, "largest_force_ev_per_angstrom": 0.013, "relaxed_positions_of_atoms_that_moved_over_0.15_angstrom": {"Al1": [1.7, 2.77, 6.31], "Al4": [10.76, 0.72, 5.43], "Al5": [4.21, 2.85, 1.75], "Al7": [2.71, 4.61, 4.02], "Al9": [9.11, 4.32, 0.11], "Al19": [3.51, 0.08, 5.82], "Al20": [7.59, 10.1, 2.16], "La22": [6.82, 3.04, 10.67], "La23": [6.89, 4.52, 6.27], "La24": [4.53, 10.5, 2.4], "La26": [2.05, 5.76, 7.43], "La27": [3.63, 5.81, 0.45], "La28": [10.18, 7.37, 1.84], "La29": [7.07, 10.85, 9.85], "La32": [9.68, 5.93, 8.55], "La38": [4.76, 1.95, 8.08], "La39": [10.29, 4.35, 5.06], "La41": [8.31, 1.9, 3.13], "O42": [8.71, 0.06, 1.92], "O44": [1.04, 4.86, 3.55], "O45": [3.64, 5.71, 3.1], "O47": [5.97, 3.98, 8.54], "O48": [2.46, 3.59, 0.97], "O50": [0.89, 0.83, 0.84], "O51": [9.11, 3.99, 7.07], "O52": [3.95, 8.5, 3.67], "O53": [10.94, 3.65, 11.73], "O54": [8.24, 8.48, 2.34], "O55": [8.99, 9.91, 10.91], "O57": [10.64, 2.76, 2.87], "O60": [0.07, 9.45, 1.62], "O61": [5.14, 3.96, 0.82], "O62": [2.65, 4.15, 5.7], "O64": [5.81, 2.45, 2.86], "O65": [5.5, 2.61, 5.76], "O66": [0.69, 5.81, 9.38], "O67": [6.77, 10.38, 3.76], "O68": [5.69, 5.97, 10.63], "O69": [3.44, 4.89, 9.27], "O70": [0.47, 2.28, 5.17], "O71": [9.07, 1.21, 5.35], "O72": [8.6, 5.82, 0.92], "O75": [6.97, 1.36, 7.98], "O76": [2.66, 1.34, 6.7], "O77": [3.42, 3.06, 3.41], "O81": [1.02, 3.55, 7.68], "O84": [4.03, 0.63, 4.25], "O85": [8.1, 4.11, 4.2], "O86": [8.64, 4.28, -1.57], "O89": [0.9, 6.11, 0.74], "O90": [4.77, 11.2, 6.9], "O92": [8.06, 3.23, 1.03], "O99": [7.99, 7.53, 9.23], "O103": [2.65, 9.97, 5.74], "Pb105": [0.55, 4.23, 1.61]}}, {"charge": "0", "unpaired_electrons": 1, "carriers": "on or beside the defect", "formation_energy_in_r2scan_ev": 7.15, "bonds_of_the_added_Pb": "O at 2.20, O at 2.20, O at 2.22, O at 2.23, O at 2.30 Å", "atoms_with_most_spin": [{"atom": "Pb105", "spin": 0.28}, {"atom": "O57", "spin": 0.18, "from_the_added_atom_angstrom": 2.3, "bonds": "Pb at 2.30, La at 2.38, La at 2.49, La at 2.74 Å"}, {"atom": "O44", "spin": 0.15, "from_the_added_atom_angstrom": 2.2, "bonds": "Al at 1.72, Pb at 2.23, La at 2.39 Å"}, {"atom": "O89", "spin": 0.15, "from_the_added_atom_angstrom": 2.2, "bonds": "Al at 1.77, Pb at 2.20, La at 2.58, La at 2.67 Å"}], "other_minima": [{"uncorrected_energy_over_this_in_hse06_ev": 0.24, "unpaired_electrons": 1}], "unpaired_electrons_tried_in_either_method": [1], "starts": {"HSE06": 2, "r²SCAN": 23}, "largest_force_ev_per_angstrom": 0.042, "relaxed_positions_of_atoms_that_moved_over_0.15_angstrom": {"Al1": [1.74, 2.74, 6.34], "Al4": [10.75, 0.72, 5.45], "Al5": [4.11, 2.87, 1.76], "Al7": [2.77, 4.54, 4.11], "Al9": [9.09, 4.3, 0.09], "Al11": [4.82, 2.18, 4.26], "Al19": [3.54, 0.03, 5.81], "La21": [6.79, 4.88, 2.33], "La22": [6.79, 3.03, 10.68], "La23": [6.89, 4.49, 6.26], "La24": [4.49, 10.49, 2.39], "La25": [1.45, 1.5, 2.83], "La26": [2.05, 5.72, 7.45], "La27": [3.59, 5.79, 0.42], "La28": [10.19, 7.34, 1.81], "La29": [7.07, 10.83, 9.85], "La32": [9.67, 5.92, 8.55], "La38": [4.75, 1.91, 8.08], "La39": [10.29, 4.32, 5.06], "La41": [8.31, 1.88, 3.16], "O42": [8.67, 0.05, 1.91], "O44": [1.09, 4.78, 3.8], "O45": [3.7, 5.61, 3.15], "O47": [5.91, 3.96, 8.53], "O48": [2.38, 3.6, 1.09], "O50": [0.88, 0.82, 0.8], "O51": [9.09, 3.97, 7.08], "O52": [3.9, 8.45, 3.63], "O53": [10.89, 3.57, 11.71], "O54": [8.24, 8.45, 2.3], "O57": [10.58, 2.59, 2.96], "O60": [0.06, 9.44, 1.63], "O61": [5.07, 3.94, 0.8], "O62": [2.81, 4.07, 5.81], "O64": [5.81, 2.5, 2.86], "O65": [5.57, 2.52, 5.75], "O66": [0.67, 5.82, 9.36], "O67": [6.79, 10.32, 3.77], "O68": [5.72, 5.94, 10.64], "O69": [3.42, 4.94, 9.37], "O70": [0.47, 2.27, 5.24], "O71": [9.06, 1.2, 5.4], "O72": [8.57, 5.82, 0.88], "O74": [2.88, 9.7, 8.82], "O75": [6.96, 1.34, 8.0], "O76": [2.67, 1.29, 6.69], "O77": [3.4, 2.98, 3.47], "O81": [1.08, 3.52, 7.73], "O84": [4.14, 0.56, 4.27], "O85": [8.08, 4.1, 4.2], "O86": [8.59, 4.27, -1.59], "O89": [1.05, 6.21, 0.66], "O90": [4.78, 11.16, 6.91], "O92": [8.02, 3.22, 1.03], "O99": [7.98, 7.53, 9.22], "O100": [2.66, 7.69, 10.69], "O103": [2.67, 9.93, 5.72], "Pb105": [0.42, 4.39, 1.72]}}, {"charge": "−1", "unpaired_electrons": 0, "carriers": "on or beside the defect", "lowest_of_the_charges_tried_at_fermi_levels": "above 2.23 eV", "formation_energy_in_r2scan_ev": 8.42, "correction_included_in_hse06_ev": -0.06, "bonds_of_the_added_Pb": "O at 2.15, O at 2.22, O at 2.25, O at 2.34, La at 3.16 Å", "other_minima": [{"uncorrected_energy_over_this_in_hse06_ev": 0.38, "unpaired_electrons": 0}], "unpaired_electrons_tried_in_either_method": [0, 2], "starts": {"HSE06": 2, "r²SCAN": 33}, "largest_force_ev_per_angstrom": 0.041, "relaxed_positions_of_atoms_that_moved_over_0.15_angstrom": {"Al1": [1.7, 2.76, 6.29], "Al4": [10.77, 0.66, 5.5], "Al5": [3.99, 2.86, 1.48], "Al9": [9.01, 4.38, -0.09], "Al11": [4.86, 2.36, 4.3], "Al12": [1.23, 10.6, 0.64], "Al17": [0.78, 9.96, 3.22], "Al18": [4.72, 6.93, 3.22], "Al19": [3.62, 0.11, 5.77], "La21": [6.92, 4.82, 2.4], "La22": [6.74, 3.04, 10.69], "La23": [7.04, 4.11, 6.27], "La24": [4.52, 10.54, 2.44], "La25": [1.32, 1.7, 2.73], "La27": [3.56, 5.74, 0.42], "La28": [10.07, 7.55, 1.73], "La32": [9.69, 5.96, 8.48], "La33": [1.52, 3.43, 10.15], "La34": [1.19, 11.33, 8.67], "La35": [10.26, 1.11, 11.77], "La38": [4.69, 2.01, 8.0], "La39": [10.48, 4.49, 5.12], "La41": [8.43, 1.75, 3.21], "O42": [8.65, 0.02, 1.73], "O43": [5.45, 0.99, 10.2], "O44": [1.09, 4.12, 3.26], "O45": [3.41, 5.8, 3.07], "O47": [5.89, 3.95, 8.57], "O48": [2.6, 3.49, 0.68], "O50": [1.02, 0.92, 0.69], "O52": [3.96, 8.47, 3.6], "O53": [10.8, 3.64, 11.54], "O54": [8.11, 8.42, 2.31], "O55": [8.86, 9.51, 11.07], "O57": [10.52, 2.32, 2.43], "O59": [0.03, 11.32, 3.96], "O60": [0.15, 9.5, 1.65], "O62": [2.37, 4.21, 5.53], "O64": [6.3, 2.65, 3.42], "O65": [4.95, 3.05, 5.87], "O66": [0.67, 5.92, 9.2], "O67": [6.83, 10.38, 3.72], "O68": [5.74, 5.81, 10.65], "O69": [3.41, 4.98, 9.38], "O70": [0.31, 2.3, 5.31], "O72": [8.49, 5.92, 0.67], "O76": [2.63, 1.3, 6.57], "O77": [3.57, 3.02, 3.25], "O78": [5.37, 6.89, 1.59], "O79": [2.16, 10.69, 2.44], "O81": [1.37, 3.48, 7.81], "O84": [4.39, 0.67, 4.32], "O85": [8.43, 4.15, 4.21], "O86": [8.48, 4.28, -1.74], "O89": [1.12, 5.8, 0.39], "O90": [4.82, 11.26, 6.96], "O91": [4.11, 1.18, 1.1], "O92": [8.08, 3.25, 0.93], "O96": [10.94, 7.65, 11.07], "O103": [2.82, 10.0, 5.62], "Pb105": [-0.3, 4.64, 1.7]}}]}